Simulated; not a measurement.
{"formula": "Ni2MnSnO6", "space_group": "R3", "property": "surface energy and band edges", "of": {"face": "(0 1 -1 2)", "terminations": ["O, with O at 0.15 Å and 2 Ni at 0.45 Å beneath it as cut", "2 O, with MnSn at 0.36 Å beneath it as cut"]}, "method": {"name": "r²SCAN+U (U = 2.4 eV on Ni and 1.7 eV on Mn) on a slab, with HSE06 for the band edges that are marked so", "program": "dft"}, "notes": ["The cut breaks 7.3 Ni–O (2.01 to 2.04 Å), 3.6 Mn–O (1.90 Å) and 3.6 Sn–O (2.02 Å) bonds per nm², for the two new faces together.", "The slab's two sides differ, so its energy and stress are their means, and any pair of numbers is in the order of the terminations.", "With a U, the d or f electrons at a face may have several states, and no other was sought.", "The slab is bare and stoichiometric. A learned potential (PET-OMat) chose its cut and starting positions, from which r²SCAN+U relaxed it, with its middle held.", "The values leave out spin–orbit coupling.", "The remaining notes are on the crystal's structure and ground state.", "In our tests on oxides, the gap in r²SCAN with a U missed measured ones by 0.5 eV on average, and was about as often too wide as too narrow.", "r²SCAN+U can choose the wrong magnetic order, or give one to a crystal that really has none."], "caution": "Some of these results are doubtful; see the notes after them.", "values": {"mean_surface_energy_J_per_m2": null, "ionisation_energy_eV": null, "electron_affinity_eV": null}, "structure": {"cell": {"a": 5.086, "c": 13.675}, "sites": [["Ni", "3a", 0, 0, 0], ["Ni", "3a", 0, 0, 0.4973], ["Mn", "3a", 0, 0, 0.699], ["Sn", "3a", 0, 0, 0.204], ["O", "9b", 0.0331, 0.6931, 0.7674], ["O", "9b", 0.0436, 0.3721, 0.2722]], "relaxed_in": "r²SCAN+U (U = 2.4 eV on Ni and 1.7 eV on Mn)", "starting_structure": "a calculated one from the Alexandria database", "slab": {"atoms": 50, "thickness_A": 18.5, "surface_cell": {"a": 5.09, "b": 5.42, "gamma": 90.0}}}, "ground_state": {"method": "r²SCAN+U", "program": "dft", "energy_above_hull_meV_per_atom": 64, "magnetic_order": "ferrimagnetic"}, "notes_on_the_results": {"notes": ["Those differ slightly, which adds to the error of any difference between the runs, and can by itself fail a check.", "The slab, or the cell that it's set against, may not have kept the crystal's state of spins and orbitals, since the slab has under a quarter of that cell's gap. So its figures are unreliable, and none is given as a value."], "on_the_method": {"known_error": "None applies, since it gives no value."}}, "run_times": {"this_property": ["The learned potential PET-OMat, first guess at the structure, which DFT may not use (10 atoms): 10 s on 4 vCPUs (Intel Xeon).", "The learned potential PET-OMat, screening and relaxations of candidate slabs, 3 runs (at most 96 atoms): from 81 s (1 face) to 3.9 min (14 faces) on 16 vCPUs (AMD EPYC), summing to 6.6 min.", "r²SCAN+U single point, 19 runs (spin-polarised): from 23 s (30 atoms, 16 k-points, cell with vacuum) to 12 min (50 atoms, 110 k-points, cell with vacuum) on 16 vCPUs, summing to 53 min.", "r²SCAN+U single point, 4 runs (spin-polarised): from 51 s (10 atoms, 96 k-points) to 98 s (30 atoms, 16 k-points, cell with vacuum) on 4 vCPUs (Intel Xeon), summing to 4.3 min.", "r²SCAN+U relaxation in a fixed cell, 9 runs (spin-polarised, cell with vacuum): from 35 s (30 atoms, 16 k-points, 5 steps) to 3.5 min (50 atoms, 64 k-points, 5 steps) on 16 vCPUs, summing to 15 min.", "r²SCAN+U single point with band energies (50 atoms, 110 k-points, bands at 38 k-points, spin-polarised, cell with vacuum): 14 min on 16 vCPUs (Intel Xeon).", "r²SCAN+U single point with band energies (10 atoms, 4×4×4 k-mesh, bands at 1 k-point, spin-polarised): 20 s on 4 vCPUs (Intel Xeon).", "HSE06 single point with band energies (10 atoms, 4×4×4 k-mesh, bands at 3 k-points, spin-polarised): 32 s on 16 vCPUs (AMD EPYC).", "HSE06 single point, 4 runs (30 atoms, 16 k-points, spin-polarised, cell with vacuum): 2.6 to 16 min each on 16 vCPUs, summing to 25 min.", "r²SCAN+U relaxation in a fixed cell, 3 runs (spin-polarised, cell with vacuum): from 2.9 min (30 atoms, 16 k-points, 4 steps) to 12 min (50 atoms, 64 k-points, 5 steps) on 16 vCPUs, summing to 23 min.", "r²SCAN+U single point, 2 runs (121 k-points, spin-polarised, cell with vacuum): 7.8 min (30 atoms) and 36 min (50 atoms) on 16 vCPUs (Intel Xeon).", "r²SCAN+U single point (30 atoms, 16 k-points, spin-polarised, cell with vacuum): 6.5 min on 4 vCPUs (Intel Xeon).", "Together these used 49 vCPU-hours.", "These runs were for 4 cuts of its faces together."]}}